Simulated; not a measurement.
{"material": "amorphous Ge₅₀Sb₁₀Sn₁₀Te₃₀", "nominal_atomic_percent": {"Ge": 50.0, "Sb": 10.0, "Sn": 10.0, "Te": 30.0}, "how_its_cells_were_made": "A learned potential (a NEP) cooled 6 melts of about 100 atoms (starting temperature 1200 K) at 0.7 K/ps, under 0.3 GPa, and another, PET-MAD, annealed them. VASP, in r²SCAN+rVV10 without spin, then relaxed each glass's atoms and volume at 0 K. The melts were cooled under a load, which was chosen to bring six trial glasses near their measured densities. So fast a quench leaves more disorder than a real glass has, and the composition may really crystallise or unmix.", "cell": "Number 6 of 6. One cell's values scatter about the glass's.", "atoms_in_the_cell": {"Ge": 50, "Sb": 10, "Sn": 10, "Te": 30}, "structure": {"method": "A learned potential's quench, last relaxed in r²SCAN+rVV10 by our DFT code.", "cubic_cell_side_angstrom": 14.217, "positions_angstrom": {"Ge": [[3.62, 11.57, 9.66], [12.33, 2.61, 8.38], [9.96, 11.81, 4.52], [8.36, 11.51, 10.87], [1.57, 0.48, 8.89], [8.25, 2.47, 6.65], [1.95, 2.87, 5.61], [12.08, 1.16, 4.33], [5.41, 13.2, 9.18], [6.32, 6.11, 0.34], [2.19, 13.61, 12.89], [8.94, 7.47, 6.5], [3.96, 0.9, 8.55], [2.65, 4.1, 3.49], [0.35, 2.29, 11.84], [1.43, 3.14, 1.52], [10.75, 4.17, 9.51], [0.38, 2.57, 9.36], [13.29, 4.13, 12.93], [3.98, 1.47, 6.19], [13.74, 11.75, 9.9], [4.45, 13.75, 4.7], [0.21, 9.34, 2.85], [0.76, 7.79, 13.83], [1.66, 12.87, 10.48], [13.58, 5.77, 7.35], [2.84, 10.49, 7.6], [7.39, 13.55, 7.63], [2.57, 12.27, 4.11], [0.39, 0.78, 0.76], [6.39, 3.8, 1.28], [12.71, 12.5, 11.95], [8.42, 3.18, 9.11], [1.2, 9.76, 12.36], [11.14, 0.48, 8.19], [0.18, 1.13, 5.27], [1.31, 11.55, 6.04], [0.43, 13.63, 6.99], [11.84, 11.13, 6.08], [12.6, 12.69, 7.93], [6.74, 3.24, 11.2], [0.39, 7.81, 6.51], [13.88, 9.84, 5.3], [14.17, 9.39, 10.27], [1.52, 8.66, 8.51], [4.91, 3.03, 3.14], [11.96, 6.33, 9.11], [12.65, 7.62, 11.13], [1.16, 7.04, 2.16], [13.35, 3.95, 1.22]], "Sb": [[12.39, 10.31, 1.28], [9.85, 0.4, 5.84], [3.83, 9.85, 11.77], [0.24, 11.8, 13.87], [6.61, 13.54, 11.53], [12.29, 7.75, 14.04], [1.65, 4.42, 7.84], [12.11, 1.59, 1.63], [5.81, 3.32, 5.66], [12.37, 3.83, 5.94]], "Sn": [[4.48, 6.35, 6.84], [9.48, 1.47, 13.87], [9.52, 6.09, 2.97], [8.07, 0.03, 3.08], [3.17, 2.07, 12.32], [7.46, 9.21, 4.46], [4.58, 7.52, 2.01], [8.8, 7.01, 11.16], [8.81, 9.81, 0.74], [5.99, 9.3, 8.91]], "Te": [[9.22, 0.78, 10.04], [6.29, 1.96, 13.61], [8.88, 6.8, 0.21], [8.61, 11.21, 8.24], [10.77, 4.26, 12.16], [6.53, 6.46, 3.9], [12.29, 0.85, 12.0], [0.53, 6.04, 11.77], [3.05, 4.39, 14.01], [8.81, 3.11, 2.14], [10.58, 10.97, 12.12], [9.67, 4.74, 5.93], [10.35, 9.13, 3.42], [4.54, 12.25, 13.29], [3.45, 7.3, 9.6], [6.11, 10.05, 1.94], [7.26, 9.39, 11.95], [2.13, 6.61, 4.92], [6.56, 12.4, 5.3], [5.17, 0.43, 2.35], [2.53, 10.51, 2.23], [4.45, 3.25, 9.69], [7.28, 6.65, 8.45], [10.85, 8.47, 8.08], [6.11, 5.8, 11.89], [1.56, 0.31, 3.15], [4.74, 9.26, 6.22], [8.79, 12.99, 0.64], [12.7, 6.13, 2.53], [12.43, 12.69, 3.76]]}}, "density": {"method": "The volume that VASP's r²SCAN+rVV10 gave after the learned potential's quench.", "known_error": "It was about 4% under the measured density in 32 chalcogenide glasses and films.", "g_per_cm3": 5.7}, "thermal_conductivity": {"method": "Calculated by the harmonic theory of Allen and Feldman, in r²SCAN+rVV10 without spin, by our plane-wave PAW DFT code. That relaxed the cell's atoms again at its volume, to 0.003 eV/Å, and found its force constants by perturbation theory, at 300 eV and Γ. They were interpolated to 4×4×4 wavevectors. The long-ranged forces of the Born charges are left out in this cell, where the filled and empty levels at that k-point, which may be a defect's, lie within 0.5 eV, and the levels there are smeared by 0.05 eV. A mode's diffusivity sums its couplings to the others by the heat flux, and we gave that sum's delta function a Gaussian's standard deviation of 0.35 meV, which is four spacings of the lower half of the modes. The modes have Bose–Einstein statistics, and the structure is frozen at every temperature. Anharmonicity, the long free paths of sound waves, any electrons' heat and a film's interfaces are left out.", "known_error": "It usually reads low, and it failed its check on changes. For about 35 chalcogenide glasses and films at room temperature, it gave a median of about 0.75 of the measured value, and 0.6 to 1.15 for eight in ten. Most bulk selenides read about 0.7, as did Ge₂Sb₂Te₅, the best-measured film, while one laboratory's films and two Te-rich glasses mostly read high. It followed the changes among bulk Ge–Ga–Se glasses, but among like tellurides it did worse than assuming none. Other temperatures are unchecked, and many such glasses soften or crystallise below 600 K.", "cautions": ["Some of these results are doubtful; see the notes after them."], "at_300_k_w_per_m_k": 0.203, "along_x_y_and_z_at_300_k_w_per_m_k": [0.194, 0.218, 0.197], "by_temperature_w_per_m_k": {"100 K": 0.186, "150 K": 0.196, "200 K": 0.2, "250 K": 0.202, "300 K": 0.203, "400 K": 0.204, "500 K": 0.205, "600 K": 0.205}, "notes_on_the_results": {"cautions": ["In this cell, some interpolated modes away from Γ are imaginary, and are left out."]}}, "run_times": ["r²SCAN+rVV10 relaxation, perturbation theory and Allen–Feldman sums in our DFT code (100 atoms): 892 s on 16 vCPUs (AMD EPYC)."]}